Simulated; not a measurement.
{"step": "Si• + HCl → Si–Cl + H", "site": "a dangling bond on Si, backed by two N and one O", "place": "1.9 Å into the amorphous Si₄O₅N₂ from interface 1, Si(001) under Si₄O₅N₂", "stack": "Si₄O₅N₂ on Si(001)", "series": ["a molecule that passivates one dangling bond and frees an H atom (at H150, a dangling bond on Si, backed by two N and one O) in a stack of Si₄O₅N₂ on Si(001), by the molecule", "the step X• + HCl → X–Cl + H (X is the site's own atom), at the dangling bonds in a stack of Si₄O₅N₂ on Si(001)"], "model": "The clean cell has 236 atoms and is 11.5 × 11.5 Å in the plane. It repeats 18 Å of Si and 11 Å of amorphous Si₄O₅N₂, with no vacuum. In the plane the Si has r²SCAN's lattice constant (a = 5.444 Å). The film is one small, fully bonded network of about 2.4 g/cm³, which stands in for the glass. The channel's atoms with one, two and three bonds to O or N number 4, 4 and 1 at interface 1, and 4, 5 and 3 at interface 2. The cell is one of 48 networks that were annealed by switching bonds under a model of springs, with six H atoms on chosen sorts of site. The learned potential PET-MAD relaxed the lowest, and r²SCAN chose among eight for a low energy, a clean gap, a small field in the channel and a usual density. The cell was aged until 47 anneals and pushes with PET-MAD proposed nothing that r²SCAN put 0.01 eV lower. r²SCAN then relaxed its atoms and its period. A real interface has many local structures, and this is only one.", "method": "Plane-wave PAW DFT in our DFT code, with waves that fade out about a cutoff of 510 eV and end at 561, the one k-point (¼, ¼, ¼) and 0.01 eV of Gaussian smearing. A model of springs sketched routes for this step, with its possible partners and the sides from which they meet. A learned potential followed those, and proposed 4 routes. The meta-GGA r²SCAN took a single point at each one's top, and relaxed the ends of the lowest 3, with all atoms free in a fixed lattice. It ran a climbing-image nudged elastic band of five inner images on 1 of them. The screened hybrid HSE06 then relaxed that route's ends and band again. The values in the double range-separated hybrid HISS and the long-range corrected hybrid LC-ωPBE are single points on HSE06's structures. The values in r²SCAN+rVV10 and the GGA RPBE are single points on r²SCAN's structures. The periodic images of each stage's fitted dipole are removed by this study's own model of layered dielectrics. Every functional's start, top and end were solved with a search for lower electronic states. This is one step at one site of one model, and another mechanism can be lower. The energies have no vibrations, tunnelling or temperature.", "known_errors": "Against 10 measured activation energies of H₂'s reaction with dangling bonds and of the H's loss, with zero-point terms, HSE06 was 0.35 eV off on average (16% of their size). That missed our marks, but beat predicting no change between like cases. The others' mean misses were: HISS 0.36 eV (17%), r²SCAN 0.39 eV (18%). At the Si and Ge of a channel, its barriers counted from H₂ in the gas were on average 0.33 eV too low (21%), and its energies to free an H atom 0.48 eV too high (18%). Some of the measured barriers count from H₂ dissolved in the oxide, which could move that first error by 0.1 eV (6%) either way. Those are all in Si, SiGe, SiC or SiO₂, and no other material's, passivant's or step's energy was checked. In 162 cases drawn at random, a wider search from another seed found a top over 0.1 eV lower in r²SCAN for 11, by up to 1.05 eV (65% of its barrier). In 124 cases, VASP's r²SCAN barrier on the same structures differed by 0.01 eV on average (0.9%). A site alone was relaxed once from the clean stack's structure, with no search for lower forms. ", "notes": ["In HSE06 and r²SCAN the program warned that an end may lie above its minimum, which would make the barrier from it too low."], "conventions": "The reaction energy is the end's less the start's. Each is this route's own local minimum, with the reactants or the products side by side, and their lowest form can lie well under it. Atoms keep their numbers in the clean stack, but for added ones and the site's own H, which follow those, and z runs across the layers. Each near atom is given in one periodic image, so a bond may cross the cell's edge. An IAO charge is an atom's charge in our DFT code's intrinsic atomic orbitals.", "bonds_in_HSE06": {"broken": ["Cl237–H238"], "formed": ["Si149–Cl237"]}, "barrier_eV": {"HSE06": 0.9, "HISS": 0.97, "LC-ωPBE": 1.05, "r²SCAN": 0.85, "r²SCAN+rVV10": 0.85, "RPBE": 0.91}, "reverse_barrier_eV": {"HSE06": 0.54, "HISS": 0.72, "LC-ωPBE": 0.86, "r²SCAN": 0.5, "r²SCAN+rVV10": 0.52, "RPBE": 0.25}, "reaction_energy_eV": {"HSE06": 0.37, "HISS": 0.25, "LC-ωPBE": 0.18, "r²SCAN": 0.35, "r²SCAN+rVV10": 0.33, "RPBE": 0.66}, "eV over the neutral dangling bond alone and HCl in the gas": {"start": {"HSE06": -0.07, "HISS": -0.09, "LC-ωPBE": -0.02, "r²SCAN": -0.27, "r²SCAN+rVV10": -0.55, "RPBE": 0.21}, "top": {"HSE06": 0.83, "HISS": 0.88, "LC-ωPBE": 1.02, "r²SCAN": 0.58, "r²SCAN+rVV10": 0.3, "RPBE": 1.12}, "end": {"HSE06": 0.3, "HISS": 0.16, "LC-ωPBE": 0.16, "r²SCAN": 0.08, "r²SCAN+rVV10": -0.22, "RPBE": 0.86}}, "eV over the neutral passivated site alone and a free H atom": {"start": {"HSE06": -0.27, "HISS": -0.18, "LC-ωPBE": -0.1, "r²SCAN": -0.41, "r²SCAN+rVV10": -0.47, "RPBE": -0.43}, "top": {"HSE06": 0.63, "HISS": 0.8, "LC-ωPBE": 0.95, "r²SCAN": 0.45, "r²SCAN+rVV10": 0.38, "RPBE": 0.48}, "end": {"HSE06": 0.1, "HISS": 0.08, "LC-ωPBE": 0.08, "r²SCAN": -0.06, "r²SCAN+rVV10": -0.14, "RPBE": 0.23}}, "reaction_energy_between_the_separated_parts_eV": {"HSE06": 0.2, "HISS": 0.08, "LC-ωPBE": 0.08, "r²SCAN": 0.14, "r²SCAN+rVV10": -0.08, "RPBE": 0.64}, "agreement_of_the_functionals": {"spread_of_the_barrier": "0.20 eV, or 22% of HSE06's barrier", "all_give_the_reaction_energy_one_sign": true}, "paths": {"HSE06": {"distance_along_it_angstrom": [0.0, 1.68, 2.89, 4.22, 5.47, 6.95, 8.19], "uncorrected_energy_eV": [0.0, 0.9, 0.33, 0.32, 0.41, 0.41, 0.37], "lengths_angstrom": {"Si149–Cl237": [3.5, 2.26, 2.03, 2.04, 2.03, 2.04, 2.04], "Cl237–H238": [1.32, 1.55, 2.81, 2.92, 2.62, 3.21, 4.24]}}, "r²SCAN": {"distance_along_it_angstrom": [0.0, 1.69, 2.94, 3.85, 5.08, 6.62, 7.89], "uncorrected_energy_eV": [0.0, 0.85, 0.34, 0.34, 0.41, 0.41, 0.35], "lengths_angstrom": {"Si149–Cl237": [3.49, 2.27, 2.04, 2.04, 2.04, 2.04, 2.04], "Cl237–H238": [1.33, 1.56, 2.69, 2.97, 2.71, 3.21, 4.28]}}}, "hydrogen's_vibrations_in_r²SCAN": {"moving_atoms_with_all_others_held": ["H238"], "harmonic_modes_per_cm": {"start": [637, 706, 2212], "top": [146, 264, 640], "end": [148, 303, 387]}, "note": "The top's unstable mode needs atoms that are held here, so it isn't among these, and the top's zero-point term keeps a mode too many.", "zero_point_energy_to_add_eV": {"barrier": {"H": -0.155, "D": -0.11}, "reverse_barrier": {"H": 0.013, "D": 0.009}, "reaction_energy": {"H": -0.168, "D": -0.119}}}, "rates": {"about": "Estimates as (kT/h) exp(−barrier/kT), with any zero-point term above, and with no entropy or tunnelling. They are for atoms that already lie as at that end, so the supply of a reactant isn't in them. A barrier under 0.15 eV has none, nor has a path with no top between its ends, or an end that is held or that lies over a dip. The isotope ratio is from the harmonic partition functions of the modes above. An error of 0.1 eV is a factor of 18 at 125 °C, and of 6 at 400 °C.", "forward at 125 °C": {"log10_per_second": {"HSE06": 3.5, "HISS": 2.6, "LC-ωPBE": 1.6, "r²SCAN": 4.1, "r²SCAN+rVV10": 4.1, "RPBE": 3.4}, "spread_in_decades": 2.5, "rate_over_that_with_D_for_every_moving_H": 2.5}, "forward at 400 °C": {"log10_per_second": {"HSE06": 7.6, "HISS": 7.0, "LC-ωPBE": 6.4, "r²SCAN": 7.9, "r²SCAN+rVV10": 7.9, "RPBE": 7.5}, "spread_in_decades": 1.5, "rate_over_that_with_D_for_every_moving_H": 1.5}, "reverse at 125 °C": {"log10_per_second": {"HSE06": 5.9, "HISS": 3.6, "LC-ωPBE": 1.9, "r²SCAN": 6.4, "r²SCAN+rVV10": 6.2, "RPBE": 9.6}, "spread_in_decades": 7.7, "rate_over_that_with_D_for_every_moving_H": 0.9}, "reverse at 400 °C": {"log10_per_second": {"HSE06": 9.0, "HISS": 7.7, "LC-ωPBE": 6.6, "r²SCAN": 9.3, "r²SCAN+rVV10": 9.2, "RPBE": 11.2}, "spread_in_decades": 4.6, "rate_over_that_with_D_for_every_moving_H": 1.0}}, "electrons_in_HSE06": {"gap of Si, eV": 1.13, "start": {"iao_charges": {"Cl237": -0.28, "H238": 0.22, "Si149": 1.21}, "hirshfeld_spins": {"Si149": 0.6}, "localised orbitals over the valence edge of Si": [{"eV": -0.39, "spin": "up", "filling": 1.0, "largest_shares": {"Si149": 0.42, "N126": 0.07, "O197": 0.07}}]}, "top": {"iao_charges": {"Cl237": -0.17, "H238": 0.01, "Si149": 1.36}, "hirshfeld_spins": {"H238": 0.37, "Si149": 0.23, "Cl237": 0.19}, "localised orbitals over the valence edge of Si": [{"eV": -0.07, "spin": "up", "filling": 1.0, "largest_shares": {"H238": 0.37, "Si149": 0.23, "Cl237": 0.18}}]}, "end": {"iao_charges": {"Cl237": -0.27, "H238": 0.01, "Si149": 1.49}, "hirshfeld_spins": {"H238": 0.79}}}, "ends_in_HSE06": {"start": [{"atom": "Cl237", "bonds_angstrom": {"H238": 1.316}}, {"atom": "H238", "bonds_angstrom": {"Cl237": 1.316}}, {"atom": "Si149", "bonds_angstrom": {"O197": 1.631, "N126": 1.749, "N128": 1.787}, "bond_angles_degrees": [107.1, 107.7, 117.8]}], "end": [{"atom": "Cl237", "bonds_angstrom": {"Si149": 2.036}}, {"atom": "H238", "bonds_angstrom": {}}, {"atom": "Si149", "bonds_angstrom": {"O197": 1.608, "N126": 1.736, "N128": 1.762, "Cl237": 2.036}, "bond_angles_degrees": [99.8, 105.6, 106.1, 106.8, 119.3, 120.1]}]}, "near_atoms_in_HSE06_angstrom": {"start": {"H238": [-0.06, -0.89, -0.3], "Cl237": [0.41, 0.18, 0.31], "N132": [-0.91, -2.44, -0.75], "O191": [-3.07, -0.68, -0.36], "Si180": [-2.49, -1.93, -1.3], "Si147": [-0.51, -3.38, 0.76], "O190": [1.25, 2.52, 2.05], "O205": [1.64, -1.03, -2.98], "Si149": [2.76, 2.13, -1.4], "N140": [0.98, -3.79, 0.02], "Si163": [0.16, -3.65, -1.53], "O197": [1.88, 2.01, -2.77], "O223": [-0.96, 3.7, -1.74], "O196": [3.69, 1.72, 1.25], "N128": [4.11, 0.98, -1.18], "O194": [-1.16, 3.13, 3.04], "Si179": [4.63, 0.69, 0.42], "H148": [-1.49, -4.47, 0.75], "O215": [1.04, 4.76, -0.51], "Si111": [1.4, 1.84, -4.34], "N126": [3.44, 3.74, -1.33], "Si160": [0.05, 4.98, -1.76], "Si175": [2.65, 4.79, -0.26], "Si178": [5.32, 1.05, -2.37], "N129": [-3.18, 5.02, -1.27], "O209": [-1.88, -5.03, 3.05], "Si165": [5.03, 3.98, -1.91], "N131": [5.4, 2.67, -2.92], "O212": [-3.83, 5.4, 1.35]}, "top, those over 0.1 Å from the start": {"H238": [0.0, 0.0, 0.0], "Cl237": [1.06, 1.05, -0.4], "Si149": [2.77, 2.05, -1.49], "O197": [2.03, 2.07, -2.92], "N126": [3.39, 3.67, -1.26]}, "end, those over 0.1 Å from the start": {"H238": [-1.22, 4.56, 0.94], "Cl237": [1.19, 1.37, -0.47], "Si149": [2.78, 2.05, -1.54], "O197": [2.13, 2.09, -3.01], "Si111": [1.44, 1.83, -4.48], "N126": [3.38, 3.65, -1.25]}}, "run_times": ["r²SCAN relaxation in our DFT code (236 atoms): 60 s on 16 vCPUs (AMD EPYC).", "r²SCAN single point with a search for lower states in our DFT code, 6 runs (235 to 237 atoms): 93 to 270 s each on 16 vCPUs (AMD EPYC, Intel Xeon).", "sketches of the reaction's routes from a model of springs: 6 s on 2 vCPUs (AMD EPYC).", "searches for saddles and their ends with a learned potential, and not DFT (237 atoms): 65 s on one shared H100.", "r²SCAN single point in our DFT code, 4 runs (237 atoms): 77 to 174 s each on 16 vCPUs (Intel Xeon).", "r²SCAN relaxation of a reaction's end in our DFT code, 8 runs (235 to 237 atoms): 137 to 819 s each on 16 vCPUs (AMD EPYC, Intel Xeon).", "r²SCAN elastic band in our DFT code (237 atoms): 3,077 s on 16 vCPUs (Intel Xeon).", "HSE06 relaxation in our DFT code (236 atoms): 245 s on 16 vCPUs (AMD EPYC).", "HSE06 single point with a search for lower states in our DFT code, 6 runs (235 to 237 atoms): 28 to 32 s each on one H200.", "HSE06 relaxation of a reaction's end in our DFT code, 4 runs (235 to 237 atoms): 13 to 26 s each on one H200.", "HSE06 elastic band in our DFT code (237 atoms): 185 s on one H200.", "HISS single point with a search for lower states in our DFT code, 6 runs (235 to 237 atoms): 43 to 53 s each on one H200.", "RPBE single point with a search for lower states in our DFT code, 6 runs (235 to 237 atoms): 75 to 132 s each on 16 vCPUs (AMD EPYC, Intel Xeon).", "r²SCAN+rVV10 single point with a search for lower states in our DFT code, 6 runs (235 to 237 atoms): 176 to 316 s each on 16 vCPUs (AMD EPYC, Intel Xeon).", "LC-ωPBE single point with a search for lower states in our DFT code, 4 runs (236 to 237 atoms): 57 to 61 s each on one H200.", "LC-ωPBE single point with a search for lower states in our DFT code, 2 runs (235 to 236 atoms): 63 to 68 s each on one H100.", "r²SCAN displacements of hydrogen in our DFT code, 3 runs (237 atoms): 355 to 462 s each on 16 vCPUs (Intel Xeon)."]}